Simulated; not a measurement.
{"formula": "ScCoSi2", "space_group": "Cmcm", "property": "electric field gradients and quadrupole couplings", "method": {"name": "r²SCAN", "program": "dft", "known_error": "In our tests on 74 crystals, 83 quadrupole couplings of various elements lay typically 10% from the measured ones, and within 25% four times in five, though small ones can be far off."}, "notes": ["The gradients are for atoms at rest. Vzz is the tensor's principal value of largest size. A coupling is the size of eQVzz/h, for the isotope's tabulated quadrupole moment Q (Stone, IAEA, INDC(NDS)-0833, 2021).", "The remaining notes are on the crystal's structure and ground state.", "r²SCAN puts the magnetic metals Cr, Fe and Co too low in energy beside many of their compounds, so one that has been made can seem unstable, most of all where that element is among its competing phases."], "caution": "Some of these results are doubtful; see the notes after them.", "structure": {"cell": {"a": 3.857, "b": 9.289, "c": 6.122}, "sites": [["Sc", "4c", 0, 0.0698, 0.25], ["Co", "4c", 0, 0.7922, 0.25], ["Si", "8f", 0, 0.3584, 0.0522]], "relaxed_in": "r²SCAN", "starting_structure": "a guess, made by putting other elements into another crystal's structure, and relaxing or resizing it with learned potentials"}, "values": {"sites": {"Sc": {"Vzz_1e21_V_per_m2": -2.42, "asymmetry": 0.61, "Vzz_axis": "along b (towards a neighbouring Co)", "isotope": "45Sc", "quadrupole_coupling_size_MHz": 12.9, "highest_NQR_line_MHz": 2.66}, "Co": {"Vzz_1e21_V_per_m2": 4.5, "asymmetry": 0.8, "isotope": "59Co", "quadrupole_coupling_size_MHz": 45.7, "highest_NQR_line_MHz": 9.14}, "Si": {"Vzz_1e21_V_per_m2": 3.76, "asymmetry": 0.16}}}, "ground_state": {"method": "r²SCAN", "program": "dft", "energy_above_hull_meV_per_atom": 34, "magnetic_order": "none"}, "notes_on_the_results": {"notes": ["At Co and Si, a coarser mesh of k-points may change the gradient by up to a quarter, or by 0.04 × 10²¹ V/m² where it is small.", "The remaining notes are on the crystal's structure and ground state.", "The crystal lies 34 meV per atom above another structure of this formula, one from our own calculations in space group P6_3/mmc."]}, "run_times": {"this_property": ["r²SCAN single point with electric field gradients, 2 runs (8 atoms): 12 s (1,764 k-points) and 21 s (3,600 k-points) on 16 vCPUs (AMD EPYC)."]}}